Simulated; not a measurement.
{"formula": "C4H6CuN3", "space_group": "I-42d", "property": "band gap", "method": {"name": "HSE06, without phonons or spin–orbit coupling, but for the values that name the coupling", "program": "dft", "known_error": "In our tests on 80 compounds of Cu or Ag, HSE06 missed the measured gap by 0.35 eV on average, and was usually too narrow."}, "notes": ["HSE06's band edges were sought on its k-mesh, at points where the ground state's bands lie at or near their edges, and where its own levels pointed to a narrower gap. So a place that symmetry doesn't fix is usually taken from those bands, and is only rough.", "Coordinates of k are in the reciprocal axes of the conventional cell."], "caution": "The crystal's structure or ground state is in some doubt; see the notes after the results.", "structure": {"cell": {"a": 13.656, "c": 5.236}, "sites": [["Cu", "8d", 0.178, 0.25, 0.125], ["C", "16e", 0.0032, 0.6396, 0.5004], ["C", "16e", 0.0353, 0.7033, 0.2876], ["N", "8d", 0.0258, 0.25, 0.125], ["N", "16e", 0.1288, 0.7201, 0.231], ["H", "16e", 0.0249, 0.0699, 0.8209], ["H", "16e", 0.0566, 0.1733, 0.6428], ["H", "16e", 0.0642, 0.6253, 0.629]], "relaxed_in": "r²SCAN+rVV10", "starting_structure": "a measured one from the Crystallography Open Database"}, "values": {"band_gap_eV": 3.69, "gap_type": "indirect", "valence_top_at": "Γ", "conduction_bottom_at": "near k = (1, 0, 0.42)", "least_direct_gap_eV": 3.89, "least_direct_gap_at": "near k = (1, 0, 0.29)", "band_gap_with_spin_orbit_eV": 3.67}, "ground_state": {"method": "r²SCAN+rVV10", "program": "dft", "energy_above_hull_meV_per_atom": 149, "band_gap_eV": 2.36, "magnetic_order": "none"}, "notes_on_the_results": {"notes": ["The gap with spin–orbit coupling is HSE06's, less the 0.02 eV that the coupling takes from the gap in r²SCAN on this structure.", "The remaining notes are on the crystal's structure and ground state.", "Its volume ends 6% smaller than in the measured structure from which it began."]}, "run_times": {"this_property": ["HSE06 single point with band energies (56 atoms, 24 k-points, bands at 4 k-points): 1.9 min on 16 vCPUs (AMD EPYC).", "r²SCAN single point (56 atoms, 24 k-points): 30 s on 4 vCPUs (AMD EPYC).", "r²SCAN single point (56 atoms, 81 k-points): 21 s on 16 vCPUs (AMD EPYC).", "r²SCAN single point with band energies, 3 runs (56 atoms, 24 k-points): from 18 s (bands at 15 k-points) to 26 s (bands at 44 k-points) on 16 vCPUs (AMD EPYC), summing to 66 s.", "r²SCAN+SOC single point with band energies (56 atoms, 24 k-points, with a search for the band edges over many further k-points): 1.9 min on 16 vCPUs (AMD EPYC).", "Together these used 86 vCPU-minutes.", "Of these, the runs added for a study of the band edges with spin–orbit coupling (methods run: r²SCAN, r²SCAN+SOC) used 56 vCPU-minutes.", "A calculation may also rest on runs that weren't added for it."]}}